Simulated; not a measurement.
{"material": "amorphous SiO₂/largely crystalline HfO₂ with an oxide layer of 75% Dy and 25% Sr", "family": "dipole layers between amorphous silica and largely crystalline hafnia", "design": {"dopant": "Dy", "codopant": "Sr", "share": 25}, "added_cations_1e14_per_cm2": {"Dy": 5.44, "Sr": 1.81}, "method": "Learned potentials made this structure. NEP89 quenched the two films, and PET-MAD relaxed them, and then, with every mass set to 25 u, melted the middle of the stack at 5000 K, held it at 3200 K for 4.5 ps, cooled it to 1400 K in 9 ps and then to 100 K, and relaxed it. r²SCAN in our DFT code at 500 eV (PAW, Γ point, dipole correction) then relaxed it for up to 12 steps, towards 0.12 eV/Å. Atoms tagged 0 stayed where the potentials put them, and those tagged 2 moved as one body. The undoped stacks' and crystalline oxides' values were calculated beforehand in our DFT code, with the same PAW files. A threshold shift is the vacuum step of a blank, which is the same stack with a layer of HfO₂, less this stack's. The learned potential is poor for open 4f shells, so it melted Y in place of Dy, and only the DFT relaxation tells the two apart. There Dy is trivalent, with its 4f electrons held in the core, so their levels are left out of the gap.", "check_against_measurements": "This method missed its check: for six elements, differences between mean shifts were 0.32 V off, where 0.25 was allowed and predicting no change gives 0.44. That supports a large change's direction, and not its size. The other quantities are unchecked. Measured with Dy alone, in other stacks: about −0.25 V from a 1 nm cap, of which an unknown share reached the interface (Van Elshocht et al., Journal of Vacuum Science and Technology B 27, 209, 2009). Measured with Sr alone, in other stacks: the most negative of five caps of unknown dose (Kirsch et al., Applied Physics Letters, 2008), whose shifts were 0.25 to 0.6 V in size (Sivasubramani et al., VLSI Symposium 2007).", "limits": "There is no silicon channel, gate metal or fixed charge, and the layer was put at the interface by hand. The potentials have no explicit long-range electrostatics. PET-MAD's energies favour large dipoles more than r²SCAN's do, so it probably exaggerates differences between layers. The slab's free faces can set its gap. The melt's height is fixed by an assumed volume for each oxide, which the added thickness mostly repeats.", "note": "This is one small glass. Its step scatters from glass to glass by 0.6 to 1.2 V, depending on the layer, so only the mean of many is a prediction. A state's shares are as our DFT code divides it among the atoms, and another division would give other shares.", "caution": "Some of these results are doubtful; see the notes after them.", "zero_of_the_shifts": "The blank only adds HfO₂ to HfO₂, which should shift nothing, yet its vacuum step lies 0.26 ± 0.05 V from that of the stack with no layer, for an unknown cause. So the zero of these shifts is unsure by about that much, and those from the blank were mostly more negative than the measured ones.", "threshold_shift_of_all_cells_V": {"mean": -0.654, "standard_error": 0.077, "cells": 128, "mean_from_the_stack_with_no_layer": -0.39}, "r2SCAN": {"vacuum_step_hafnia_less_silica_eV": -0.007, "slab_gap_eV": 3.739, "highest_filled_state_shares": {"O": 0.95, "Si": 0.0, "Hf": 0.05, "Dy": 0.0, "Sr": 0.0}, "lowest_empty_state_shares": {"O": 0.64, "Si": 0.13, "Hf": 0.03, "Dy": 0.15, "Sr": 0.06}, "threshold_shift_V": -1.921, "largest_force_left_eV_per_angstrom": 0.07, "dopants": {"Dy": {"effective_coordination_number": 5.56, "oxygen_bond_angstrom": 2.295, "share_of_its_oxygens_on_Si": 0.5, "share_of_its_oxygens_on_Hf": 0.63}, "Sr": {"effective_coordination_number": 4.65, "oxygen_bond_angstrom": 2.512, "share_of_its_oxygens_on_Si": 0.7, "share_of_its_oxygens_on_Hf": 0.3}}, "Si_O_Si_bridges": 41, "oxygens_on_one_Si": 14, "O_O_bonds": 0}, "structure_from_the_learned_potentials": {"cell_angstrom": [10.5, 10.5, 29.0], "elements": "O O O O Si O O Si Si Si O O Si O O O O Si Si O O O O O Si Si O Si O O O O O Si Si Si O Si Si Si Si O O O O O O Si O O O O O O O O O O Si Si Si O O Si O O Si O O O Si O O O O O Hf O O Hf O O O O Hf O O O O O O O Hf O Hf O Hf O O Hf O O Hf Hf Hf Hf O Hf Hf O O Hf O O Hf O O O O O O Hf Hf O Hf O O O O O Hf Hf Hf O O Hf O Hf O O Hf O O O O O O O O O Dy Sr Dy Dy Sr O O Dy Dy O Dy O O", "tags": "1011010000011000100100010110010101111111100011011001010111101110100100012111122221221221111122111222111211122112121221212111211212122222122112221111111111111111111", "positions_angstrom": [[2.54, 6.844, 10.221], [8.428, 9.501, 7.332], [1.188, 2.747, 9.544], [1.42, 10.116, 10.066], [6.46, 1.243, 5.855], [6.45, 8.941, 12.048], [7.334, 5.438, 5.572], [0.918, 10.482, 6.369], [5.293, 10.36, 8.1], [8.407, 6.592, 6.03], [3.147, 2.494, 5.938], [7.176, 6.405, 13.628], [6.022, 8.978, 10.525], [2.041, 4.934, 5.908], [6.105, 4.55, 7.822], [6.341, 0.931, 7.448], [5.486, 10.318, 9.716], [0.314, 2.493, 8.182], [7.405, 8.448, 8.027], [0.529, 3.463, 12.074], [0.814, 1.424, 7.092], [8.409, 8.034, 5.2], [5.873, 8.886, 7.638], [4.874, 5.423, 9.853], [0.693, 5.272, 6.776], [3.89, 0.865, 12.786], [4.05, 9.923, 13.499], [3.574, 0.929, 5.983], [9.287, 2.164, 8.575], [5.329, 2.774, 9.64], [3.861, 0.274, 7.459], [3.617, 2.054, 13.91], [2.281, 0.068, 5.471], [0.331, 9.395, 9.114], [9.151, 8.584, 15.556], [0.399, 4.011, 13.593], [5.227, 1.32, 11.94], [1.101, 6.551, 9.557], [9.06, 1.221, 9.96], [8.376, 5.714, 14.458], [1.18, 0.392, 11.473], [7.872, 6.982, 7.523], [10.147, 10.115, 5.421], [5.003, 0.852, 5.185], [4.44, 6.3, 12.262], [0.141, 7.866, 9.644], [0.218, 3.897, 7.441], [6.117, 2.344, 11.035], [2.625, 1.092, 11.739], [9.927, 5.966, 6.005], [1.153, 6.205, 8.004], [4.834, 7.913, 10.27], [7.592, 0.254, 5.195], [8.224, 7.909, 20.057], [3.555, 4.084, 7.949], [7.61, 1.627, 10.634], [1.839, 4.69, 14.024], [6.204, 3.705, 11.911], [1.349, 3.88, 10.747], [6.264, 4.364, 6.19], [4.049, 6.575, 10.706], [9.438, 10.216, 9.421], [0.514, 5.243, 10.303], [4.898, 4.13, 8.862], [10.146, 1.222, 11.254], [6.743, 2.852, 5.74], [3.355, 4.049, 6.323], [3.412, 1.102, 19.974], [0.94, 9.397, 7.573], [4.732, 4.597, 5.635], [8.635, 9.6, 5.722], [7.336, 8.373, 9.662], [4.581, 9.564, 21.999], [5.076, 9.156, 19.053], [0.581, 7.014, 18.969], [6.02, 6.469, 18.172], [6.93, 0.16, 16.317], [7.35, 0.818, 23.759], [2.052, 9.562, 21.793], [0.81, 2.565, 23.382], [7.35, 7.82, 23.771], [7.848, 4.586, 15.488], [7.35, 4.313, 23.765], [4.907, 4.318, 23.808], [2.47, 5.691, 15.86], [4.906, 7.812, 23.81], [4.585, 2.567, 21.994], [9.435, 8.419, 17.159], [8.624, 0.628, 20.208], [7.481, 2.714, 17.565], [2.072, 1.882, 17.047], [6.346, 4.093, 19.44], [6.055, 2.565, 23.388], [9.828, 9.564, 22.002], [4.745, 2.823, 19.685], [5.673, 8.948, 16.169], [1.321, 2.125, 18.874], [4.908, 0.817, 23.81], [7.301, 6.073, 21.81], [6.054, 9.564, 23.391], [1.096, 10.489, 19.189], [1.352, 4.064, 19.22], [8.027, 2.546, 19.489], [0.805, 6.065, 23.384], [3.739, 2.352, 16.016], [6.705, 9.944, 19.806], [5.288, 1.188, 16.033], [3.467, 7.815, 22.279], [6.049, 6.066, 23.391], [4.462, 3.099, 17.772], [8.684, 4.334, 20.229], [8.714, 7.816, 22.292], [7.785, 9.227, 14.912], [7.3, 9.566, 21.806], [7.504, 5.952, 19.577], [4.584, 6.067, 21.991], [10.162, 4.319, 23.812], [9.9, 2.236, 18.445], [2.103, 7.818, 23.757], [3.655, 4.408, 20.238], [9.83, 6.068, 21.998], [10.263, 6.435, 17.258], [4.593, 7.79, 17.397], [6.182, 1.347, 19.735], [3.47, 4.316, 22.276], [3.177, 6.062, 17.767], [3.977, 7.136, 15.413], [2.057, 2.567, 21.793], [3.118, 7.734, 20.158], [2.103, 4.312, 23.75], [2.2, 5.838, 19.573], [3.472, 0.815, 22.276], [8.718, 4.317, 22.291], [10.163, 0.816, 23.811], [9.832, 2.569, 21.998], [0.808, 9.562, 23.383], [9.598, 5.047, 13.571], [8.72, 0.816, 22.288], [2.103, 0.813, 23.747], [2.982, 9.058, 17.545], [2.929, 9.604, 19.431], [2.054, 6.071, 21.797], [10.161, 7.813, 23.815], [7.305, 2.571, 21.804], [4.18, 4.257, 15.413], [7.666, 10.085, 18.078], [8.564, 5.572, 17.936], [1.237, 7.188, 15.933], [0.599, 4.747, 16.528], [10.467, 2.669, 14.426], [9.596, 0.676, 13.756], [2.178, 9.228, 15.157], [6.183, 4.443, 17.091], [9.753, 9.352, 19.115], [7.06, 5.932, 11.293], [9.131, 6.944, 15.273], [10.298, 9.566, 15.039], [9.365, 3.083, 16.42], [4.007, 4.186, 13.002], [8.375, 1.266, 15.455], [5.629, 8.228, 14.017], [2.872, 4.11, 11.16], [0.816, 10.126, 12.817]]}, "structure_after_r2SCAN": {"cell_angstrom": [10.5, 10.5, 29.0], "elements": "O O O O Si O O Si Si Si O O Si O O O O Si Si O O O O O Si Si O Si O O O O O Si Si Si O Si Si Si Si O O O O O O Si O O O O O O O O O O Si Si Si O O Si O O Si O O O Si O O O O O Hf O O Hf O O O O Hf O O O O O O O Hf O Hf O Hf O O Hf O O Hf Hf Hf Hf O Hf Hf O O Hf O O Hf O O O O O O Hf Hf O Hf O O O O O Hf Hf Hf O O Hf O Hf O O Hf O O O O O O O O O Dy Sr Dy Dy Sr O O Dy Dy O Dy O O", "tags": "1011010000011000100100010110010101111111100011011001010111101110100100012111122221221221111122111222111211122112121221212111211212122222122112221111111111111111111", "positions_angstrom": [[2.534, 6.903, 10.168], [8.428, 9.501, 7.332], [1.217, 2.744, 9.507], [1.405, 10.078, 10.066], [6.46, 1.243, 5.855], [6.445, 9.021, 12.0], [7.334, 5.438, 5.572], [0.918, 10.482, 6.369], [5.293, 10.36, 8.1], [8.407, 6.592, 6.03], [3.147, 2.494, 5.938], [7.078, 6.442, 13.381], [6.016, 8.997, 10.496], [2.041, 4.934, 5.908], [6.105, 4.55, 7.822], [6.341, 0.931, 7.448], [5.485, 10.342, 9.703], [0.314, 2.493, 8.182], [7.405, 8.448, 8.027], [0.512, 3.445, 11.97], [0.814, 1.424, 7.092], [8.409, 8.034, 5.2], [5.873, 8.886, 7.638], [4.875, 5.44, 9.832], [0.693, 5.272, 6.776], [3.873, 0.939, 12.653], [3.997, 9.978, 13.314], [3.574, 0.929, 5.983], [9.287, 2.164, 8.575], [5.338, 2.766, 9.604], [3.861, 0.274, 7.459], [3.51, 2.129, 13.739], [2.281, 0.068, 5.471], [0.313, 9.387, 9.11], [8.974, 8.64, 15.301], [0.325, 4.09, 13.449], [5.286, 1.39, 11.936], [1.092, 6.57, 9.548], [9.056, 1.214, 9.928], [8.264, 5.758, 14.224], [1.252, 0.508, 11.389], [7.872, 6.982, 7.523], [10.147, 10.115, 5.421], [5.003, 0.852, 5.185], [4.368, 6.391, 12.224], [0.098, 7.857, 9.623], [0.218, 3.897, 7.441], [6.15, 2.383, 10.998], [2.728, 1.186, 11.475], [9.927, 5.966, 6.005], [1.153, 6.205, 8.004], [4.846, 7.928, 10.192], [7.592, 0.254, 5.195], [8.061, 8.078, 19.786], [3.555, 4.084, 7.949], [7.623, 1.636, 10.606], [1.758, 4.784, 13.831], [6.264, 3.772, 11.81], [1.366, 3.9, 10.689], [6.264, 4.364, 6.19], [4.041, 6.613, 10.66], [9.42, 10.206, 9.4], [0.506, 5.256, 10.27], [4.898, 4.13, 8.862], [10.168, 1.236, 11.166], [6.743, 2.852, 5.74], [3.355, 4.049, 6.323], [3.251, 1.276, 19.706], [0.94, 9.397, 7.573], [4.732, 4.597, 5.635], [8.635, 9.6, 5.722], [7.342, 8.378, 9.652], [4.428, 9.729, 21.723], [4.907, 9.336, 18.79], [0.409, 7.136, 18.726], [5.848, 6.608, 17.946], [6.77, 0.231, 16.066], [7.197, 0.983, 23.483], [1.899, 9.728, 21.517], [0.657, 2.73, 23.105], [7.196, 7.986, 23.495], [7.716, 4.625, 15.223], [7.196, 4.478, 23.489], [4.753, 4.484, 23.532], [2.32, 5.803, 15.656], [4.753, 7.978, 23.534], [4.432, 2.732, 21.718], [9.301, 8.537, 16.896], [8.47, 0.767, 19.936], [7.324, 2.849, 17.328], [1.926, 2.062, 16.878], [6.204, 4.25, 19.186], [5.902, 2.73, 23.112], [9.675, 9.729, 21.726], [4.616, 2.981, 19.445], [5.478, 9.042, 15.968], [1.169, 2.28, 18.704], [4.755, 0.982, 23.534], [7.148, 6.238, 21.534], [5.9, 9.729, 23.115], [0.931, 10.645, 18.958], [1.174, 4.223, 19.017], [7.874, 2.697, 19.243], [0.651, 6.23, 23.108], [3.602, 2.455, 15.849], [6.552, 10.085, 19.541], [5.121, 1.264, 15.852], [3.314, 7.98, 22.003], [5.896, 6.231, 23.115], [4.356, 3.249, 17.534], [8.541, 4.502, 19.952], [8.561, 7.982, 22.016], [7.576, 9.243, 14.732], [7.146, 9.731, 21.53], [7.35, 6.11, 19.312], [4.431, 6.232, 21.715], [10.009, 4.484, 23.536], [9.748, 2.374, 18.236], [1.95, 7.983, 23.481], [3.511, 4.565, 19.969], [9.677, 6.234, 21.722], [10.101, 6.539, 17.024], [4.402, 7.917, 17.212], [6.034, 1.486, 19.477], [3.317, 4.481, 22.0], [3.016, 6.184, 17.545], [3.81, 7.224, 15.203], [1.903, 2.732, 21.517], [2.992, 7.888, 19.874], [1.95, 4.477, 23.474], [2.028, 5.99, 19.34], [3.318, 0.98, 22.0], [8.564, 4.482, 22.015], [10.01, 0.982, 23.534], [9.679, 2.734, 21.722], [0.655, 9.728, 23.107], [9.513, 5.119, 13.334], [8.567, 0.981, 22.012], [1.95, 0.978, 23.471], [2.789, 9.193, 17.307], [2.766, 9.77, 19.18], [1.9, 6.236, 21.521], [10.008, 7.978, 23.539], [7.152, 2.736, 21.528], [4.098, 4.354, 15.201], [7.525, 10.206, 17.814], [8.36, 5.7, 17.637], [1.077, 7.28, 15.7], [0.428, 4.851, 16.297], [10.375, 2.772, 14.295], [9.553, 0.822, 13.564], [2.042, 9.305, 14.899], [6.054, 4.589, 16.854], [9.577, 9.523, 18.841], [7.166, 5.94, 11.108], [8.983, 6.997, 15.043], [10.11, 9.568, 14.684], [9.218, 3.18, 16.221], [4.037, 4.263, 12.923], [8.257, 1.32, 15.228], [5.486, 8.243, 13.864], [2.882, 4.171, 11.07], [0.974, 10.419, 12.83]]}, "notes_on_the_results": {"known_limit": "Where our DFT code holds a lanthanide's 4f shell in the core, it uses pslibrary's PAW files with an added f projector. That projector was set by agreement with VASP, so a repeat in VASP isn't wholly independent. "}, "run_times": ["melt and quench of 2 cells with the learned potential PET-MAD, 64 runs (163 atoms): 3,008 to 5,317 s each on 4 vCPUs (AMD EPYC, Intel Xeon).", "r²SCAN relaxation in our DFT code, 128 runs (163 atoms): 132 to 800 s each on 16 vCPUs (AMD EPYC, Intel Xeon).", "HSE06 single point in our DFT code, 4 runs (163 atoms): 485 to 1,202 s each on 16 vCPUs (AMD EPYC, Intel Xeon)."]}